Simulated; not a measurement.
{"formula": "KBC4O8", "space_group": "Cmcm", "property": "effective masses", "method": {"name": "r²SCAN without spin–orbit coupling or phonons, as the bare bands' conductivity masses, averaged over each edge's carriers at 300 K", "program": "The DFT code and BoltzTraP2 26.3.1"}, "notes": ["A carrier's mass is the harmonic mean over directions.", "The distance to the next band is the least at one k-point, among the states within 0.1 eV of the edge.", "Coordinates of k are in the reciprocal axes of the conventional cell.", "The remaining notes are on the crystal's structure and ground state.", "The gap in r²SCAN is typically 20 to 30% too narrow, by our tests."], "caution": "Some of these results are doubtful; see the notes after them.", "values": {"electron_mass_mₑ": 11, "electron_masses_by_direction_mₑ": {"along a": 7.8, "along b": 9.8, "along c": 20}, "electron_density_of_states_mass_mₑ": 11, "effective_density_of_conduction_states_at_300_K_per_cm3": 9.1e+20, "conduction_bottom_at": "near k = (0, 0, 0.33)", "distance_to_the_next_conduction_band_eV": 0.0, "hole_mass_mₑ": 10, "hole_masses_by_direction_mₑ": {"along b": 6.7, "along a": 14, "along c": 15}, "hole_density_of_states_mass_mₑ": 15, "effective_density_of_valence_states_at_300_K_per_cm3": 1.5e+21, "valence_top_at": "near k = (0, 0, 0.33)", "distance_to_the_next_valence_band_eV": 0.0}, "structure": {"cell": {"a": 8.243, "b": 10.974, "c": 8.184}, "sites": [["K", "4c", 0, 0.0686, 0.25], ["B", "4c", 0, 0.5695, 0.25], ["C", "8f", 0, 0.2346, 0.6561], ["C", "8g", 0.0932, 0.373, 0.25], ["O", "8f", 0, 0.1458, 0.5697], ["O", "8f", 0, 0.3493, 0.6069], ["O", "8g", 0.1425, 0.4877, 0.25], ["O", "8g", 0.1773, 0.2834, 0.25]], "relaxed_in": "r²SCAN", "starting_structure": "a measured one from the Crystallography Open Database"}, "ground_state": {"method": "r²SCAN", "program": "dft", "energy_above_hull_meV_per_atom": 77, "magnetic_order": "none"}, "notes_on_the_results": {"on_the_method": {"known_error": "We have no test on bands as narrow as its electrons' and holes', whose masses depend strongly on the functional, and whose real carriers often hop as small polarons."}}, "run_times": {"this_property": ["r²SCAN single point with band energies, 5 runs (28 atoms, 32 k-points): from 12 s (bands at 32 k-points) to 27 s (bands at 194 k-points) on 16 vCPUs (AMD EPYC), summing to 1.7 min.", "r²SCAN single point with band energies (28 atoms, 32 k-points, bands at 1 k-point): 15 s on 4 vCPUs (AMD EPYC).", "BoltzTraP2, band interpolation and Boltzmann transport (28 atoms, 8 bands, 310 irreducible k-points): 5 s on 4 vCPUs (AMD EPYC).", "Together these used 29 vCPU-minutes."]}}